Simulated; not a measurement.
{"formula": "Fr2AgBiF6", "space_group": "Fm-3m", "property": "relaxed structure and formation energy", "method": {"name": "r²SCAN", "program": "dft", "known_error": "On oxides and halides in our tests, it missed measured formation enthalpies by 0.07 eV per atom and volumes by 1% on average."}, "notes": ["A learned potential took the relaxation's first steps, and DFT finished it. No distortion of lower symmetry was looked for, except any that an order of spins or orbitals brings, so the crystal may be unstable against one.", "The values with spin–orbit coupling rest on a further run, with no atom moved. All the others leave it out. In our tests on four compounds of Pb, formation energies lay 0.12 eV per atom below measured enthalpies on average without the coupling, and 0.03 below with it.", "The hull is built from a list of measured and predicted phases of these elements, in the same method. Most of those were relaxed by a learned potential and then loosely by DFT, which in a few left the potential's cell as it was.", "Our list of phases has no other structure of this formula, so none was compared.", "Nearly all the compounds of Fr from which the hull is built are copies of like elements' compounds, so a missing competing phase is likelier than usual.", "Francium has no stable isotope, so this crystal is radioactive.", "r²SCAN puts Cu's and Ag's filled d levels too high, so such a compound's gap is typically 1 to 2 eV too narrow, and can close.", "With spin–orbit coupling a gap in r²SCAN is usually too narrow, so it needn't be nearer the real one than the gap without."], "structure": {"cell": {"a": 9.422}, "sites": [["Fr", "8c", 0.25, 0.25, 0.25], ["Ag", "4a", 0, 0, 0], ["Bi", "4b", 0.5, 0.5, 0.5], ["F", "24e", 0.2597, 0, 0]], "relaxed_in": "r²SCAN", "before_relaxation": {"source": "a guess, made by putting other elements into another crystal's structure, with its cell estimated from like compounds, by learned potentials and a fit to DFT's volumes", "space_group": "Fm-3m", "cell": {"a": 9.497}, "sites": [["Fr", "8c", 0.25, 0.25, 0.25], ["Ag", "4a", 0, 0, 0], ["Bi", "4b", 0.5, 0.5, 0.5], ["F", "24e", 0.2587, 0, 0]]}}, "values": {"formation_energy_eV_per_atom": -2.454, "energy_above_hull_meV_per_atom": 0, "band_gap_eV": 3.26, "gap_is_direct": false, "least_direct_gap_eV": 4.01, "density_g_per_cm3": 6.96, "volume_Å3_per_atom": 20.91, "magnetic_order": "none", "formation_energy_with_spin_orbit_eV_per_atom": -2.396, "band_gap_with_spin_orbit_eV": 2.84, "least_direct_gap_with_spin_orbit_eV": 3.32, "dimensions_of_bonding": 3, "is_polar": false, "nearest_neighbours_Å": {"Bi–F": 2.26, "Ag–F": 2.45, "Fr–F": 3.33}, "neighbours": {"Fr": "12 F at 3.33 Å [FrF₁₂ cuboctahedron]", "Ag": "6 F at 2.45 Å [AgF₆ octahedron]", "Bi": "6 F at 2.26 Å [BiF₆ octahedron]", "F": "1 Bi at 2.26 Å, 1 Ag at 2.45 Å (Bi–F–Ag 180°) and 4 Fr at 3.33 Å"}, "lowest_mixture_of_other_formulas": [{"formula": "Fr2BiF5", "space_group": "Pnma", "share_of_atoms": 0.711, "formation_energy_eV_per_atom": -2.763, "structure_is_by_analogy": true}, {"formula": "Ag5F4", "space_group": "C2/m", "share_of_atoms": 0.15, "formation_energy_eV_per_atom": -1.064, "structure_is_from": "our own calculations"}, {"formula": "FrAgF3", "space_group": "I4/mcm", "share_of_atoms": 0.083, "formation_energy_eV_per_atom": -2.044, "structure_is_by_analogy": true}, {"formula": "FrBi2F7", "space_group": "C2/c", "share_of_atoms": 0.056, "formation_energy_eV_per_atom": -2.693, "structure_is_by_analogy": true}], "energy_above_that_mixture_meV_per_atom": -10}, "notes_on_the_results": {"notes": ["Through its 6 F, Ag shares corners with 6 Bi. Through its 6 F, Bi shares corners with 6 Ag. That count leaves out Fr.", "The formation energy is relative to bcc Fr (a calculated form, as the solid has never been made), fcc Ag, rhombohedral Bi and F₂ molecules.", "The relaxed crystal is itself among the listed phases, one built by analogy with a form of Cs₂AgBiF₆.", "No moments survive from a start with parallel spins.", "The band gap is indirect, from X to L. The least direct gap lies at a point near k = (0.7, 0.5, 0.29). Here k is in the reciprocal axes of the conventional cell."]}, "run_times": {"relaxation_and_ground_state": ["The learned potential PET-MAD, first guess at the structure, which DFT may not use (10 atoms): 12 s on 4 vCPUs (AMD EPYC).", "r²SCAN single point, 3 runs (10 atoms): from 7 s (3×3×3 k-mesh) to 24 s (4×4×4 k-mesh, spin-polarised) on 4 vCPUs (Intel Xeon), summing to 44 s.", "r²SCAN relaxation (10 atoms, 4×4×4 k-mesh, 4 steps): 27 s on 4 vCPUs (Intel Xeon).", "r²SCAN single point with band energies, 3 runs (10 atoms, 4×4×4 k-mesh): from 8 s (bands at 15 k-points) to 19 s (bands at 32 k-points) on 4 vCPUs (Intel Xeon), summing to 41 s.", "r²SCAN+SOC single point with band energies (10 atoms, 3×3×3 k-mesh, bands at 10 k-points): 62 s on 4 vCPUs (Intel Xeon).", "r²SCAN+SOC single point with band energies (10 atoms, 3×3×3 k-mesh, with a search for the band edges over many further k-points): 43 s on 16 vCPUs (AMD EPYC).", "Together these used 24 vCPU-minutes."]}}